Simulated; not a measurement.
{"material": "amorphous SiO₂/largely crystalline HfO₂ with an oxide layer of 50% Gd and 50% Zr", "family": "dipole layers between amorphous silica and largely crystalline hafnia", "design": {"dopant": "Gd", "codopant": "Zr", "share": 50}, "added_cations_1e14_per_cm2": {"Gd": 3.63, "Zr": 3.63}, "method": "Learned potentials made this structure. NEP89 quenched the two films, and PET-MAD relaxed them, and then, with every mass set to 25 u, melted the middle of the stack at 5000 K, held it at 3200 K for 4.5 ps, cooled it to 1400 K in 9 ps and then to 100 K, and relaxed it. r²SCAN in VASP at 420 eV (PAW, Γ point, dipole correction) then relaxed it for up to 12 steps, towards 0.12 eV/Å. Atoms tagged 0 stayed where the potentials put them, and those tagged 2 moved as one body. A threshold shift is the vacuum step of a blank, which is the same stack with a layer of HfO₂, less this stack's. The learned potential is poor for open 4f shells, so it melted Y in place of Gd, and only the DFT relaxation tells the two apart. There Gd is trivalent, with its 4f electrons held in the core, so their levels are left out of the gap. Our DFT code has no PAW file of Eu, Gd or Yb with 4f in the core, so VASP calculated these cells. The undoped ones are our DFT code's.", "check_against_measurements": "This method missed its check: for six elements, differences between mean shifts were 0.32 V off, where 0.25 was allowed and predicting no change gives 0.44. That supports a large change's direction, and not its size. The other quantities are unchecked. Measured with Gd alone, in other stacks: about −0.35 V from a cap of unknown dose, though +0.11 V without the gate's silicon overlayer (Caraveo-Frescas et al., Applied Physics Letters, 2012). No measured shift was compared for Zr.", "limits": "There is no silicon channel, gate metal or fixed charge, and the layer was put at the interface by hand. The potentials have no explicit long-range electrostatics. PET-MAD's energies favour large dipoles more than r²SCAN's do, so it probably exaggerates differences between layers. The slab's free faces can set its gap. The melt's height is fixed by an assumed volume for each oxide, which the added thickness mostly repeats.", "note": "This is one small glass. Its step scatters from glass to glass by 0.6 to 1.2 V, depending on the layer, so only the mean of many is a prediction. A state's shares are of its weight inside VASP's PAW spheres, and another division would give other shares.", "zero_of_the_shifts": "The blank only adds HfO₂ to HfO₂, which should shift nothing, yet its vacuum step lies 0.26 ± 0.05 V from that of the stack with no layer, for an unknown cause. So the zero of these shifts is unsure by about that much, and those from the blank were mostly more negative than the measured ones. This layer's mean shift is negative from the blank and positive from the stack with no layer, so the calculation doesn't show which way it moves a threshold.", "threshold_shift_of_all_cells_V": {"mean": -0.202, "standard_error": 0.063, "cells": 128, "mean_from_the_stack_with_no_layer": 0.063}, "r2SCAN": {"vacuum_step_hafnia_less_silica_eV": -1.46, "slab_gap_eV": 4.38, "highest_filled_state_shares": {"Si": 0.0, "O": 0.94, "Hf": 0.05, "Gd": 0.01, "Zr": 0.0}, "lowest_empty_state_shares": {"Si": 0.01, "O": 0.17, "Hf": 0.22, "Gd": 0.26, "Zr": 0.35}, "threshold_shift_V": -0.372, "largest_force_left_eV_per_angstrom": 0.43, "dopants": {"Gd": {"effective_coordination_number": 5.77, "oxygen_bond_angstrom": 2.296, "share_of_its_oxygens_on_Si": 0.1, "share_of_its_oxygens_on_Hf": 0.81}, "Zr": {"effective_coordination_number": 4.26, "oxygen_bond_angstrom": 2.013, "share_of_its_oxygens_on_Si": 0.5, "share_of_its_oxygens_on_Hf": 0.38}}, "Si_O_Si_bridges": 43, "oxygens_on_one_Si": 10, "O_O_bonds": 0}, "structure_from_the_learned_potentials": {"cell_angstrom": [10.5, 10.5, 29.0], "elements": "Si O O O O Si O Si O O O O O O O O Si O O O O Si Si O Si Si Si Si O O O O O O O O O Si O O O Si Si O O O Si O Si Si Si Si O O Si O O O O O O O Si Si O O Si Si O Si O O Hf O O O Hf O O Hf O Hf Hf Hf O O O Hf Hf Hf O O O O O O O O O O O Hf O Hf Hf O O O Hf Hf O Hf O Hf O O O O O Hf Hf O O O O O Hf O O O O Hf Hf O Hf O O O O O O O Hf Hf O O O O Gd O Zr O O Gd Zr O O Zr O O O O O Zr Gd Gd", "tags": "1111100110011010000000000111011101111111110010011001101101101011000000012121111111212112121212121221222211211111112122222122211122122111222212221111111111111111111111", "positions_angstrom": [[1.484, 10.305, 11.521], [6.412, 4.331, 11.581], [7.971, 9.865, 12.671], [3.02, 6.725, 11.676], [4.093, 0.291, 10.123], [8.188, 0.898, 6.666], [1.486, 5.811, 5.018], [4.037, 1.032, 11.559], [8.8, 7.193, 13.195], [5.612, 6.841, 7.014], [10.018, 4.666, 8.277], [8.032, 3.392, 9.642], [1.888, 6.999, 14.028], [2.063, 1.444, 7.638], [8.798, 9.158, 10.216], [3.98, 1.221, 5.689], [5.26, 0.381, 6.26], [0.76, 6.857, 7.333], [5.217, 0.581, 7.86], [10.128, 4.132, 5.77], [8.543, 2.496, 6.993], [6.962, 6.324, 7.813], [1.515, 7.2, 5.927], [6.756, 0.891, 5.854], [4.861, 9.972, 8.968], [1.716, 5.92, 11.141], [9.232, 2.356, 10.046], [8.94, 10.223, 11.436], [9.312, 0.175, 5.692], [5.012, 4.079, 13.921], [4.156, 8.176, 13.785], [1.712, 4.498, 11.927], [3.102, 7.544, 6.14], [10.451, 10.354, 11.997], [4.553, 2.552, 11.699], [2.138, 9.02, 12.217], [6.254, 9.407, 9.601], [0.336, 3.73, 12.322], [1.468, 10.387, 9.892], [10.236, 1.661, 8.958], [6.555, 5.523, 9.175], [5.65, 3.364, 12.641], [1.259, 4.335, 5.731], [4.125, 8.691, 8.275], [1.704, 5.715, 9.546], [7.865, 5.227, 6.947], [2.407, 1.551, 6.007], [4.922, 0.12, 12.556], [2.852, 7.767, 12.924], [0.943, 5.465, 8.154], [9.067, 4.085, 7.026], [7.736, 9.158, 8.979], [6.703, 2.233, 13.224], [0.387, 9.993, 7.557], [9.439, 6.165, 12.155], [10.225, 3.226, 10.94], [1.448, 0.438, 5.311], [8.487, 1.179, 10.87], [6.197, 8.128, 18.166], [7.754, 7.709, 8.245], [8.474, 5.755, 10.926], [8.077, 10.421, 8.012], [7.362, 4.729, 10.341], [2.231, 6.027, 15.275], [0.643, 8.482, 5.374], [5.111, 9.277, 5.935], [0.287, 9.986, 5.933], [4.492, 8.036, 6.818], [2.027, 2.975, 5.274], [0.948, 0.635, 8.558], [1.867, 4.512, 7.234], [9.818, 4.808, 13.012], [8.43, 9.667, 22.444], [1.089, 8.035, 18.367], [4.549, 9.66, 23.93], [6.177, 0.66, 18.217], [10.121, 0.909, 19.847], [3.657, 0.92, 18.398], [8.82, 9.416, 15.613], [10.451, 4.649, 16.489], [1.739, 4.477, 15.085], [10.172, 7.958, 19.861], [0.595, 0.906, 23.541], [4.925, 7.874, 19.853], [7.315, 0.918, 22.161], [8.734, 6.068, 20.19], [6.05, 9.647, 20.234], [5.847, 0.913, 23.555], [7.324, 2.664, 18.271], [3.187, 6.151, 22.45], [3.496, 9.651, 20.269], [1.74, 9.653, 23.968], [8.832, 8.119, 18.347], [4.549, 6.155, 23.932], [5.984, 6.164, 19.956], [1.742, 6.15, 23.969], [3.534, 2.69, 20.314], [6.994, 6.167, 23.982], [1.744, 2.652, 23.968], [0.773, 9.723, 20.133], [4.599, 4.411, 21.967], [0.597, 7.904, 23.545], [4.595, 0.908, 21.969], [0.596, 4.403, 23.544], [2.166, 6.24, 18.619], [3.613, 9.622, 16.64], [4.552, 2.663, 23.924], [3.552, 4.537, 18.176], [4.928, 0.913, 19.963], [2.347, 9.592, 18.586], [1.289, 6.326, 16.561], [4.81, 0.848, 16.652], [3.782, 6.238, 15.752], [9.996, 4.339, 19.857], [9.842, 0.918, 21.957], [6.006, 2.678, 19.805], [9.847, 7.912, 21.962], [4.6, 7.903, 21.972], [9.8, 9.667, 23.915], [5.846, 4.413, 23.557], [8.432, 6.167, 22.45], [1.364, 0.421, 15.147], [7.317, 7.915, 22.164], [6.995, 2.664, 23.977], [6.992, 9.664, 23.974], [8.727, 9.723, 20.341], [4.855, 4.478, 19.78], [8.743, 0.885, 18.206], [2.068, 0.903, 22.153], [9.801, 6.161, 23.923], [8.645, 2.681, 20.24], [8.43, 2.668, 22.446], [3.185, 9.654, 22.451], [3.562, 7.768, 18.369], [7.47, 9.616, 18.75], [0.15, 2.651, 16.078], [9.844, 4.415, 21.961], [2.073, 7.902, 22.16], [7.317, 4.42, 22.166], [2.069, 4.403, 22.155], [0.685, 2.619, 20.005], [9.803, 2.663, 23.917], [5.848, 7.91, 23.559], [3.185, 2.655, 22.446], [6.261, 2.396, 16.464], [8.899, 4.095, 18.02], [1.007, 0.668, 18.107], [6.518, 7.29, 15.559], [7.546, 6.246, 18.293], [3.516, 2.344, 16.066], [4.722, 8.178, 15.69], [2.461, 1.031, 12.017], [5.788, 10.12, 15.326], [4.903, 4.171, 16.08], [8.404, 7.6, 15.087], [0.911, 4.471, 18.222], [0.335, 6.712, 11.516], [6.536, 0.335, 13.571], [0.556, 2.504, 13.285], [0.733, 6.154, 20.037], [6.213, 4.47, 17.993], [9.018, 6.02, 16.175], [3.446, 6.098, 20.306], [1.757, 2.225, 14.801], [10.132, 0.443, 16.375], [2.254, 2.648, 18.502]]}, "structure_after_r2SCAN": {"cell_angstrom": [10.5, 10.5, 29.0], "elements": "Si O O O O Si O Si O O O O O O O O Si O O O O Si Si O Si Si Si Si O O O O O O O O O Si O O O Si Si O O O Si O Si Si Si Si O O Si O O O O O O O Si Si O O Si Si O Si O O Hf O O O Hf O O Hf O Hf Hf Hf O O O Hf Hf Hf O O O O O O O O O O O Hf O Hf Hf O O O Hf Hf O Hf O Hf O O O O O Hf Hf O O O O O Hf O O O O Hf Hf O Hf O O O O O O O Hf Hf O O O O Gd O Zr O O Gd Zr O O Zr O O O O O Zr Gd Gd", "tags": "1111100110011010000000000111011101111111110010011001101101101011000000012121111111212112121212121221222211211111112122222122211122122111222212221111111111111111111111", "positions_angstrom": [[1.485, 10.282, 11.532], [6.471, 4.244, 11.566], [7.973, 9.825, 12.651], [3.007, 6.695, 11.698], [4.082, 0.237, 10.147], [8.188, 0.898, 6.666], [1.486, 5.811, 5.018], [4.052, 0.968, 11.585], [8.69, 7.136, 13.133], [5.612, 6.841, 7.014], [10.018, 4.666, 8.277], [8.021, 3.362, 9.582], [1.797, 6.957, 13.995], [2.063, 1.444, 7.638], [8.807, 9.15, 10.202], [3.98, 1.221, 5.689], [5.26, 0.381, 6.26], [0.76, 6.857, 7.333], [5.217, 0.581, 7.86], [10.128, 4.132, 5.77], [8.543, 2.496, 6.993], [6.962, 6.324, 7.813], [1.515, 7.2, 5.927], [6.756, 0.891, 5.854], [4.861, 9.972, 8.968], [1.702, 5.902, 11.146], [9.226, 2.343, 10.01], [8.94, 10.211, 11.424], [9.312, 0.175, 5.692], [5.019, 4.014, 13.847], [4.098, 8.097, 13.877], [1.682, 4.473, 11.925], [3.102, 7.544, 6.14], [10.449, 10.309, 11.998], [4.6, 2.476, 11.659], [2.16, 8.997, 12.209], [6.258, 9.412, 9.595], [0.296, 3.702, 12.289], [1.462, 10.4, 9.902], [10.225, 1.651, 8.922], [6.533, 5.503, 9.157], [5.694, 3.27, 12.606], [1.259, 4.335, 5.731], [4.125, 8.691, 8.275], [1.701, 5.708, 9.549], [7.865, 5.227, 6.947], [2.407, 1.551, 6.007], [4.898, 0.063, 12.622], [2.829, 7.734, 12.953], [0.943, 5.465, 8.154], [9.067, 4.085, 7.026], [7.738, 9.157, 8.975], [6.696, 2.117, 13.246], [0.387, 9.993, 7.557], [9.399, 6.135, 12.106], [10.221, 3.231, 10.881], [1.448, 0.438, 5.311], [8.504, 1.17, 10.86], [6.145, 8.052, 18.063], [7.754, 7.709, 8.245], [8.474, 5.728, 10.848], [8.077, 10.421, 8.012], [7.357, 4.691, 10.298], [2.128, 5.924, 15.196], [0.643, 8.482, 5.374], [5.111, 9.277, 5.935], [0.287, 9.986, 5.933], [4.492, 8.036, 6.818], [2.027, 2.975, 5.274], [0.948, 0.635, 8.558], [1.867, 4.512, 7.234], [9.763, 4.775, 12.964], [8.383, 9.539, 22.334], [1.1, 7.901, 18.321], [4.502, 9.532, 23.82], [6.15, 0.561, 18.166], [10.086, 0.756, 19.754], [3.632, 0.815, 18.33], [8.561, 9.338, 15.549], [10.389, 4.524, 16.413], [1.643, 4.378, 14.973], [10.149, 7.84, 19.774], [0.548, 0.778, 23.431], [4.879, 7.751, 19.744], [7.268, 0.79, 22.051], [8.68, 5.933, 20.09], [6.013, 9.515, 20.142], [5.8, 0.785, 23.444], [7.289, 2.526, 18.239], [3.14, 6.024, 22.34], [3.458, 9.484, 20.146], [1.693, 9.526, 23.858], [8.814, 8.025, 18.263], [4.502, 6.027, 23.822], [5.912, 6.047, 19.834], [1.694, 6.023, 23.859], [3.474, 2.578, 20.218], [6.947, 6.039, 23.872], [1.697, 2.524, 23.858], [0.727, 9.598, 20.053], [4.552, 4.283, 21.856], [0.55, 7.776, 23.435], [4.548, 0.78, 21.859], [0.549, 4.276, 23.434], [2.118, 6.097, 18.537], [3.501, 9.559, 16.615], [4.505, 2.535, 23.813], [3.507, 4.426, 18.095], [4.895, 0.786, 19.879], [2.33, 9.463, 18.46], [1.194, 6.196, 16.497], [4.775, 0.745, 16.602], [3.671, 6.108, 15.686], [9.945, 4.218, 19.76], [9.795, 0.79, 21.847], [5.951, 2.543, 19.76], [9.8, 7.784, 21.851], [4.552, 7.775, 21.862], [9.752, 9.539, 23.805], [5.799, 4.286, 23.446], [8.385, 6.039, 22.34], [1.312, 0.304, 14.981], [7.27, 7.787, 22.054], [6.948, 2.537, 23.866], [6.945, 9.537, 23.864], [8.68, 9.606, 20.248], [4.801, 4.34, 19.693], [8.708, 0.756, 18.128], [2.021, 0.776, 22.043], [9.754, 6.034, 23.813], [8.574, 2.572, 20.138], [8.383, 2.54, 22.336], [3.138, 9.526, 22.341], [3.583, 7.585, 18.165], [7.436, 9.508, 18.664], [0.18, 2.515, 16.055], [9.797, 4.287, 21.85], [2.026, 7.774, 22.05], [7.27, 4.292, 22.056], [2.022, 4.275, 22.045], [0.605, 2.479, 19.884], [9.756, 2.535, 23.807], [5.801, 7.783, 23.449], [3.138, 2.527, 22.336], [6.235, 2.25, 16.386], [8.858, 3.96, 17.92], [0.964, 0.486, 18.007], [6.41, 7.032, 15.588], [7.498, 6.121, 18.17], [3.492, 2.221, 15.956], [4.637, 8.018, 15.814], [2.467, 1.01, 12.046], [5.703, 9.973, 15.343], [4.877, 4.089, 15.999], [8.258, 7.474, 15.026], [0.849, 4.38, 18.15], [0.313, 6.694, 11.514], [6.544, 0.213, 13.625], [0.464, 2.448, 13.231], [0.677, 6.03, 19.956], [6.17, 4.29, 17.963], [8.97, 5.91, 16.081], [3.391, 6.006, 20.205], [1.731, 2.118, 14.688], [10.088, 0.28, 16.247], [2.175, 2.52, 18.359]]}, "run_times": ["melt and quench of 2 cells with the learned potential PET-MAD, 64 runs (166 atoms): 2,068 to 4,930 s each on 4 vCPUs (AMD EPYC, Intel Xeon).", "r²SCAN relaxation in VASP, 128 runs (166 atoms): 1,004 to 11,550 s each on 16 vCPUs (AMD EPYC, Intel Xeon).", "HSE06 single point in VASP, 4 runs (166 atoms): 1,607 to 2,056 s each on 16 vCPUs (AMD EPYC, Intel Xeon)."]}